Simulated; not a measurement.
{"formula": "Rb2BeSiTe4", "space_group": "Fddd", "property": "electric field gradients and quadrupole couplings", "method": {"name": "r²SCAN+rVV10", "program": "dft", "known_error": "In our tests on 74 crystals, 83 quadrupole couplings of various elements lay typically 10% from the measured ones, and within 25% four times in five, though small ones can be far off."}, "notes": ["The gradients are for atoms at rest. Vzz is the tensor's principal value of largest size. A coupling is the size of eQVzz/h, for the isotope's tabulated quadrupole moment Q (Stone, IAEA, INDC(NDS)-0833, 2021).", "Spin–orbit coupling is left out, which can move the gradients at and beside Te. In our tests it moved some heavy elements' by next to nothing, and Bi's in Bi₂Se₃ by over half.", "The remaining notes are on the crystal's structure and ground state.", "The gap in r²SCAN+rVV10 is typically 20 to 30% too narrow, by our tests."], "structure": {"origin_choice": 2, "cell": {"a": 6.288, "b": 14.173, "c": 25.846}, "sites": [["Rb", "16g", 0.125, 0.125, 0.3083], ["Be", "8a", 0.125, 0.125, 0.125], ["Si", "8b", 0.125, 0.125, 0.625], ["Te", "32h", 0.1223, 0.2807, 0.4291]], "relaxed_in": "r²SCAN+rVV10", "starting_structure": "a calculated one from the Alexandria database"}, "values": {"sites": {"Rb": {"Vzz_1e21_V_per_m2": 2.67, "asymmetry": 0.36, "Vzz_axis": "at 59° to its shortest bond (to Te)", "isotope": "87Rb", "quadrupole_coupling_size_MHz": 8.62, "highest_NQR_line_MHz": 4.41}, "Be": {"Vzz_1e21_V_per_m2": 0.061, "asymmetry": 0.03, "isotope": "9Be", "quadrupole_coupling_size_MHz": 0.078, "highest_NQR_line_MHz": 0.039}, "Si": {"Vzz_1e21_V_per_m2": -0.43, "asymmetry": 0.55}, "Te": {"Vzz_1e21_V_per_m2": 42.6, "asymmetry": 0.49}}}, "ground_state": {"method": "r²SCAN+rVV10", "program": "dft", "energy_above_hull_meV_per_atom": 46, "magnetic_order": "none"}, "run_times": {"this_property": ["r²SCAN+rVV10 single point with electric field gradients (16 atoms, 80 k-points): 19 s on 16 vCPUs (Intel Xeon)."]}}